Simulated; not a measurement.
{"formula": "AgMgRhCl6", "space_group": "P-31c", "property": "Bader charges", "method": {"name": "r²SCAN, with Bader's analysis of the density", "program": "our DFT code", "known_error": "In our tests on over 100 crystals, our DFT code's and VASP's mean charges of an element differed by 0.01 e in the median, and by about 0.3 e at most, in perchlorates, where our DFT code's match a calculation with all the electrons."}, "notes": ["A Bader charge is not an oxidation state: in a salt it's usually smaller, and in an alloy it also counts how the atoms share the space.", "Our own script averages the atoms' charges, and gives any maximum of the density on a bond between two like atoms of a non-metal or metalloid to those atoms.", "The remaining notes are on the crystal's structure and ground state.", "r²SCAN puts Cu's and Ag's filled d levels too high, so such a compound's gap is typically 1 to 2 eV too narrow, and can close."], "structure": {"cell": {"a": 6.225, "c": 11.867}, "sites": [["Ag", "2b", 0, 0, 0], ["Mg", "2c", "1/3", "2/3", 0.25], ["Rh", "2d", "2/3", "1/3", 0.25], ["Cl", "12i", 0.0168, 0.3652, 0.6352]], "relaxed_in": "r²SCAN", "starting_structure": "a calculated one from the Alexandria database"}, "values": {"mean_charges_e": {"Ag": 0.69, "Mg": 1.74, "Rh": 1.02, "Cl": -0.57}, "mean_basin_volumes_Å3": {"Ag": 19.5, "Mg": 5.5, "Rh": 13.3, "Cl": 26.8}}, "ground_state": {"method": "r²SCAN", "program": "our DFT code", "energy_above_hull_meV_per_atom": 10, "magnetic_order": "none"}, "run_times": {"this_property": ["Our DFT code, r²SCAN single point with Bader charges (18 atoms, 144 k-points): 47 s on 4 vCPUs (Intel Xeon)."]}}